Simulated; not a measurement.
{"formula": "CaFe2B6", "space_group": "Immm", "property": "relaxed structure and formation energy", "method": {"name": "r²SCAN", "program": "dft", "known_error": "On magnetic metals in our tests, it missed measured formation enthalpies by 0.08 eV per atom and volumes by 2% on average. Its competing phases and elements may have used any of our builds. Put on one zero, their energies agreed within 0.13 meV per atom in nine of ten, but about one magnetic run in fifty ended in another state."}, "notes": ["A learned potential took the relaxation's first steps, and DFT finished it. No distortion of lower symmetry was looked for, except any that an order of spins or orbitals brings, so the crystal may be unstable against one.", "The hull is built from a list of measured and predicted phases of these elements, in the same method. Most of those were relaxed by a learned potential and then loosely by DFT, which in a few left the potential's cell as it was.", "In our tests the cohesive energies of 22 transition metals missed by 0.4 eV per atom on average, and a compound carries its elements' errors in proportion.", "The states at the Fermi level are averaged over about 0.1 eV.", "A label such as B1 counts that element's sites, in the structure's order.", "Our list of phases has no other structure of this formula, so none was compared.", "r²SCAN puts the magnetic metals Cr, Fe and Co too low in energy beside many of their compounds, so one that has been made can seem unstable, most of all where that element is among its competing phases. In our tests, the formation energies of CoSb, Co₂P, Zr₂Co, HfCo₂, FeGe, FeSi and Cr₃Si lay about 0.1 to 0.2 eV per atom above measured ones, but those of Pt's alloys with Cr or Fe (CrPt₃, FePt, FePt₃ and Fe₃Pt) lay about as far below.", "r²SCAN can give a metal moments that are too large, or that the real one lacks, and can choose the wrong order."], "caution": "Some of these results are doubtful; see the notes after them.", "structure": {"cell": {"a": 3.04, "b": 6.394, "c": 8.238}, "sites": [["Ca", "2a", 0, 0, 0], ["Fe", "4j", 0.5, 0, 0.342], ["B", "4h", 0, 0.1393, 0.5], ["B", "8l", 0, 0.2363, 0.3046]], "relaxed_in": "r²SCAN", "before_relaxation": {"source": "a calculated one from the Open Quantum Materials Database", "space_group": "Immm", "cell": {"a": 3.094, "b": 6.235, "c": 8.222}, "sites": [["Ca", "2a", 0, 0, 0], ["Fe", "4j", 0.5, 0, 0.3449], ["B", "4h", 0, 0.1396, 0.5], ["B", "8l", 0, 0.2362, 0.3033]]}}, "values": {"formation_energy_eV_per_atom": -0.353, "energy_above_hull_meV_per_atom": 43, "cohesive_energy_eV_per_atom": 5.75, "band_gap_eV": 0.0, "states_at_fermi_level_per_eV_per_atom": 0.17, "unenhanced_sommerfeld_coefficient_mJ_per_K2_per_mol_of_atoms": 0.41, "density_g_per_cm3": 4.49, "volume_Å3_per_atom": 8.9, "magnetic_order": "antiferromagnetic", "kind_of_order_is_decided_in_this_method": true, "net_moment_μB_per_formula_unit": 0.0, "dimensions_of_bonding": 3, "is_polar": false, "nearest_neighbours_Å": {"B–B": 1.73, "Fe–B": 2.07, "Ca–B": 2.76}, "neighbours": {"Ca": "16 B (4 at 2.76, 8 at 2.78 and 4 at 2.93 Å) and 2 Ca at 3.04 Å", "Fe": "10 B (2 at 2.07, 4 at 2.16 and 4 at 2.19 Å) and 1 Fe at 2.60 Å", "B1": "3 B (2 at 1.73 and 1 at 1.78 Å), 4 Fe at 2.19 Å and 2 Ca at 2.76 Å", "B2": "3 B (1 at 1.73 and 2 at 1.77 Å), 3 Fe (1 at 2.07 and 2 at 2.16 Å) and 3 Ca (2 at 2.78 and 1 at 2.93 Å)"}, "shortest_distances_of_other_pairs_Å": {"Ca–Fe": 3.2}, "lowest_mixture_of_other_formulas": [{"formula": "CaB6", "space_group": "Pm-3m", "share_of_atoms": 0.389, "formation_energy_eV_per_atom": -0.477, "structure_is_from": "the Materials Project"}, {"formula": "Fe2B", "space_group": "I4/mcm", "share_of_atoms": 0.333, "formation_energy_eV_per_atom": -0.243, "structure_is_from": "the Materials Project"}, {"formula": "CaB4", "space_group": "P4/mbm", "share_of_atoms": 0.278, "formation_energy_eV_per_atom": -0.466, "structure_is_from": "the Materials Project"}], "energy_above_that_mixture_meV_per_atom": 43}, "notes_on_the_results": {"notes": ["The formation energy is relative to fcc Ca, ferromagnetic bcc Fe and α-rhombohedral B.", "The relaxed crystal is itself among the listed phases, one from OQMD.", "In its magnetic order, a distortion strains the crystal by up to 0.3% and shifts atoms by up to 0.02 Å, which is averaged out in the structure that is given.", "It has no gap, as the valence and conduction bands overlap, by at least 0.33 eV."]}, "run_times": {"relaxation_and_ground_state": ["The learned potential PET-OMat, first guess at the structure, which DFT may not use (9 atoms): 8 s on 4 vCPUs (Intel Xeon).", "r²SCAN single point, 9 runs (9 atoms): from 5 s (135 k-points, spin-polarised) to 17 s (1,152 k-points, spin-polarised) on 4 vCPUs (AMD EPYC), summing to 98 s.", "r²SCAN single point, 14 runs (spin-polarised): from 6 s (18 atoms, 216 k-points, light settings) to 25 s (18 atoms, 576 k-points) on 16 vCPUs (AMD EPYC), summing to 2.4 min.", "r²SCAN relaxation (9 atoms, 576 k-points, spin-polarised, 7 steps): 4 s on one H100 GPU.", "r²SCAN relaxation (9 atoms, 1,152 k-points, spin-polarised, 4 steps): 42 s on 4 vCPUs (Intel Xeon 6975P-C).", "r²SCAN relaxation, 4 runs (spin-polarised): from 11 s (9 atoms, 432 k-points, 7 steps) to 19 s (18 atoms, 245 k-points, 7 steps) on 16 vCPUs (AMD EPYC), summing to 61 s.", "r²SCAN single point with band energies, 3 runs (18 atoms, 576 k-points, spin-polarised): from 22 s (bands at 56 k-points) to 30 s (bands at 414 k-points) on 16 vCPUs (AMD EPYC), summing to 75 s.", "Together these used 84 vCPU-minutes and 4 s of an H100."]}}